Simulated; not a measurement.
{"formula": "K2AcPu3O12", "space_group": "C2/m", "property": "orbital make-up of the electronic states", "method": {"name": "r²SCAN+U (U = 1 eV on Pu), with Löwdin's projections of the states", "program": "dft", "known_error": "We haven't tested it with a U on an f shell, and without a U another choice of orbitals often changes a share by 10 to 60% of itself, and typically moves a centre by 0.1 eV, or by 0.3 for an early metal's d and 0.7 for a metal's p."}, "notes": ["The DFT code projects the states on free atoms' orbitals, made orthogonal by Löwdin's method, and our own script averages over energy, so counts and shares are approximate.", "A shell's centre is the mean energy of the middle 80% of its filled states, over all its element's atoms, and its marks are the means around their 10% and 90% points. Its count includes its share of the bonds, so a formally empty shell has one too.", "What a shell has below the lowest energy that is counted, as in the 2s bands of N, O and F, is left out, so its count can be short.", "Energies are from the valence-band top, and states are counted down to −12 eV, or −17 for K 3p. A shell may have gaps between its marks, so its centre is a mean and needn't be a level. Weight in a distant band can pull a mark far out, and the centre too.", "The U lowers the filled states of the shell that it acts on and raises the empty ones, so these figures depend on its size.", "In reality the 5f states of Pu are much changed by spin–orbit coupling and by correlation, which are left out, so their figures are only a rough guide.", "The shares of the highest filled and the lowest empty state are means over any states that are degenerate with them. Those within 0.3 eV can differ, since a flatter band nearby can outweigh that state.", "The rest of the states lies in shells that aren't named, such as most elements' outer s, or in no orbital, as between the atoms. Most metals' empty p shells aren't projected on, so their neighbours' counts and shares take in part of that weight.", "The d shells of Ac and Pu are wide enough to take in part of the neighbours' states, so their weight in the filled states can be too high.", "The f shell of Ac is empty in the free atom, so its count is mixed in from other states, and its weight in the filled states depends much on the projection.", "The remaining notes are on the crystal's structure and ground state.", "With spin–orbit coupling a gap in r²SCAN+U is usually too narrow, so it needn't be nearer the real one than the gap without.", "r²SCAN+U can choose the wrong magnetic order, or give one to a crystal that really has none.", "With a U, an order of the f orbitals can distort a crystal far more than it really does."], "caution": "The crystal's structure or ground state is in some doubt; see the notes after the results.", "values": {"filled_shells": {"K 3p": {"electrons_per_atom": 6.0, "centre_eV": -12.59, "lower_mark_eV": -12.9, "upper_mark_eV": -12.4}, "Ac 6d": {"electrons_per_atom": 0.9, "centre_eV": -3.34, "lower_mark_eV": -4.5, "upper_mark_eV": -1.3}, "Ac 5f": {"electrons_per_atom": 0.4, "centre_eV": -2.45, "lower_mark_eV": -4.1, "upper_mark_eV": -1.0}, "Pu 6d": {"electrons_per_atom": 1.5, "centre_eV": -3.9, "lower_mark_eV": -4.7, "upper_mark_eV": -2.5}, "Pu 5f": {"electrons_per_atom": 4.7, "centre_eV": -2.34, "lower_mark_eV": -3.6, "upper_mark_eV": -0.8}, "O 2p": {"electrons_per_atom": 4.5, "centre_eV": -2.83, "lower_mark_eV": -4.4, "upper_mark_eV": -1.1}}, "shares_within_0.3_eV_of_the_valence_band_top_percent": {"O 2p": 48, "Pu 5f": 47, "Ac 6d": 1, "the rest": 3}, "shares_within_0.3_eV_of_the_conduction_band_bottom_percent": {"Pu 5f": 84, "O 2p": 11, "Pu 6d": 1, "Ac 6d": 1, "the rest": 3}, "shares_of_the_highest_filled_state_percent": {"O 2p": 51, "Pu 5f": 44, "Ac 5f": 1, "the rest": 4}, "shares_of_the_lowest_empty_state_percent": {"Pu 5f": 93, "O 2p": 4, "Ac 6d": 2, "the rest": 1}, "other_spins_edge_below_the_valence_band_top_eV": 0.61, "other_spins_edge_above_the_conduction_band_bottom_eV": 0.17, "top_and_bottom_have_opposite_spins": false}, "structure": {"cell": {"a": 12.001, "b": 8.027, "c": 7.117, "beta": 116.04}, "sites": [["K", "4i", 0.3843, 0, 0.6035], ["Ac", "2a", 0, 0, 0], ["Pu", "2c", 0, 0, 0.5], ["Pu", "4e", 0.25, 0.25, 0], ["O", "4i", 0.1384, 0, 0.4523], ["O", "4i", 0.2452, 0, 0.1115], ["O", "8j", 0.0676, 0.1774, 0.7379], ["O", "8j", 0.1503, 0.2966, 0.126]], "relaxed_in": "r²SCAN+U (U = 1 eV on Pu)", "starting_structure": "a calculated one from the Alexandria database"}, "ground_state": {"method": "r²SCAN+U", "program": "dft", "energy_above_hull_meV_per_atom": 71, "magnetic_order": "ferrimagnetic", "kind_of_order_is_decided_in_this_method": false}, "notes_on_the_results": {"notes": ["The highest energy at which K 3p holds most of the states is −12.34 eV, and the next band begins 7.35 eV above that.", "The remaining notes are on the crystal's structure and ground state.", "The crystal's relaxation began in space group R-3m with 18 atoms in the primitive cell, and didn't keep that symmetry.", "The ground state's moments on plutonium are the spins alone, without the orbital moments that spin–orbit coupling brings. The real moments on plutonium, and their order, may be quite different, or they may vanish.", "The magnetic order is undecided, since the lowest states are too close to rank with confidence.", "The gap depends on the order: in r²SCAN+U and on the same k-points, another state, with opposed spins and no net moment, has a gap that is 0.12 eV wider.", "The electrons with a U may settle in several states, and this is the lowest that a search found in this cell."]}, "run_times": {"this_property": ["r²SCAN+U single point with density of states (18 atoms, 4×4×4 k-mesh, 9×9×9 k-mesh for the density of states, spin-polarised): 2.4 min on 16 vCPUs (Intel Xeon)."]}}